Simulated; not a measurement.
{"formula": "Pd8BiSe2", "space_group": "P-1", "property": "plasma frequency and Fermi velocity", "method": {"name": "r²SCAN", "program": "The DFT code and BoltzTraP2 26.3.1", "known_error": "In our tests on 28 metals, its plasma frequencies missed the measured ones by 13% in the median and were mostly too high, most of all in the magnets Fe and FeSn, at 1.7 and 2.6 times the measured."}, "notes": ["BoltzTraP2 interpolated the bands from 1562 irreducible k-points. The sums over the Fermi surface are at 300 K, without spin–orbit coupling. The plasma frequency is Drude's, unscreened. All electrons are taken to have one mean free path λ, which isn't calculated. Correlations that make electrons heavier are left out."], "structure": {"cell": {"a": 4.589, "b": 6.68, "c": 7.128, "alpha": 116.18, "beta": 103.29, "gamma": 95.17}, "sites": [["Pd", "2i", 0.0779, 0.5265, 0.2059], ["Pd", "2i", 0.209, 0.9923, 0.3881], ["Pd", "2i", 0.2871, 0.7761, 0.6769], ["Pd", "2i", 0.4541, 0.2556, 0.9311], ["Bi", "1a", 0, 0, 0], ["Se", "2i", 0.3625, 0.3996, 0.6572]], "relaxed_in": "r²SCAN", "starting_structure": "a calculated one from the Alexandria database"}, "values": {"plasma_frequency_eV": 3.18, "rms_fermi_velocity_1e5_m_per_s": 3.82, "resistivity_times_mean_free_path_1e-16_ohm_m2": 19.7, "lowest_plasma_frequency_eV": 2.82, "highest_plasma_frequency_eV": 3.59, "resistivity_times_mean_free_path_along_best_axis_1e-16_ohm_m2": 15.4, "resistivity_times_mean_free_path_along_worst_axis_1e-16_ohm_m2": 24.2}, "ground_state": {"method": "r²SCAN", "program": "dft", "energy_above_hull_meV_per_atom": 56, "magnetic_order": "none"}, "notes_on_the_results": {"notes": ["The plasma frequency is 3.59 eV at 7° from a, 3.08 at 11° from b and 2.82 at 5° from the normal to the ab plane, with a root mean square of 3.18. On their own k-mesh, these sums have 0.45 states per eV and atom at the Fermi level.", "The resistivity times λ is 15.4 × 10⁻¹⁶ Ω m² at 5° from a, 21.6 at 15° from b and 24.2 at 15° from the normal to the ab plane, with a harmonic mean of 19.7."]}, "run_times": {"this_property": ["r²SCAN single point with band energies, 6 runs (11 atoms, 270 k-points): from 22 s (bands at 212 k-points) to 48 s (bands at 781 k-points) on 16 vCPUs (AMD EPYC), summing to 3.2 min.", "BoltzTraP2, band interpolation and Boltzmann transport, 3 runs (11 atoms, 6 bands): from 3 s (212 irreducible k-points) to 10 s (1,562 irreducible k-points) on 4 vCPUs (AMD EPYC), summing to 16 s.", "Together these used 53 vCPU-minutes."]}}